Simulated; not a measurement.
{"formula": "Mg2Co2Sn", "space_group": "P4/mbm", "property": "Mössbauer parameters", "of": {"nucleus": "119Sn"}, "method": {"name": "r²SCAN", "program": "dft", "known_error": "In our tests its isomer shifts missed 27 measured ones by 0.12 mm/s on average, and its splittings were typically a quarter off, and too large for tin(II)."}, "notes": ["The parameters are for atoms at rest. Velocities are for the γ ray of 23.87 keV. The splitting has the sign of eQVzz, for the excited level's tabulated quadrupole moment Q of −132 mb (Stone, IAEA, INDC(NDS)-0833, 2021).", "The hyperfine field rests on the calculated magnetic order, leaves out its orbital and dipolar parts, and isn't given as a value. At Sb in Pd₂MnSb it was 15% too large (Phys. Rev. C 13, OSTI 7362589).", "The isomer shift is against CaSnO₃ or SnO₂, from the density at the nucleus by a straight line that is fitted to the measured shifts of 27 sites. How well it ranks similar crystals hasn't been tested.", "Spin–orbit coupling is left out, which can move the gradients at and beside Sn. In our tests it moved some heavy elements' by next to nothing, and Bi's in Bi₂Se₃ by over half.", "The gradients are those of the magnetic state, whose order, uneven filling of the orbitals or slight distortion can give a site a gradient or an asymmetry that the structure's symmetry forbids.", "The remaining notes are on the crystal's structure and ground state.", "r²SCAN puts the magnetic metals Cr, Fe and Co too low in energy beside many of their compounds, so one that has been made can seem unstable, most of all where that element is among its competing phases.", "r²SCAN can give a metal moments that are too large, or that the real one lacks, and can choose the wrong order."], "values": {"sites": {"Sn": {"isomer_shift_mm_per_s": 1.76, "quadrupole_splitting_mm_per_s": -1.63, "Vzz_1e21_V_per_m2": 19.6, "asymmetry": 0, "Vzz_axis": "along c", "contact_hyperfine_field_T": null}}}, "structure": {"cell": {"a": 6.354, "c": 4.215}, "sites": [["Mg", "4g", 0.1657, 0.6657, 0], ["Co", "4h", 0.3776, 0.8776, 0.5], ["Sn", "2b", 0, 0, 0.5]], "relaxed_in": "r²SCAN", "starting_structure": "a calculated one from the Alexandria database"}, "ground_state": {"method": "r²SCAN", "program": "dft", "energy_above_hull_meV_per_atom": 228, "magnetic_order": "antiferromagnetic"}, "notes_on_the_results": {"notes": ["At Sn the calculation gives a contact hyperfine field of zero.", "By Löwdin's projections, Sn's valence shell holds 1.60 s and 3.64 p electrons, of which the p orbital along the axis of Vzz holds 1.19 electrons, and the two across it 1.23 each on average. These counts move charge from anions to cations, so they compare only between sites with like neighbours, and to about 0.03 electron. In our tests an imbalance of under 0.2 electron followed the gradient poorly. In a few test crystals an s electron was worth about +3.6 mm/s of shift, and a p electron −0.4."]}, "run_times": {"this_property": ["r²SCAN single point with electric field gradients, 2 runs (20 atoms, spin-polarised): 25 s (256 k-points) and 47 s (588 k-points) on 16 vCPUs (AMD EPYC).", "r²SCAN single point (20 atoms, 256 k-points, spin-polarised): 30 s on 16 vCPUs (AMD EPYC).", "Together these used 27 vCPU-minutes."]}}